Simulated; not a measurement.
{"formula": "Y2SeS2", "space_group": "Immm", "property": "lattice thermal conductivity", "of": {"temperature_K": 600}, "method": {"name": "the phonons' Boltzmann equation with three-phonon, four-phonon and isotope scattering, and wave-like tunnelling between branches, on forces from r²SCAN+rVV10", "program": "The DFT code, phono3py 4.13 and FourPhonon 1.3, with our own scripts for the force constants", "known_error": "In our test of r²SCAN near 300 K on 44 crystals that are bonded in three dimensions, it lay typically 13% above single crystals' measured values and 50% above polycrystals', and one in ten was off by a factor of 2."}, "notes": ["Se and S are ordered here on sites with like surroundings, over which a real sample may mix them at random. The conductivity is the ordered model's. Scattering by disorder is left out, so the disordered alloy's may be several times lower, above all where it mixes unlike masses.", "The conductivity is a mean over directions, for the perfect lattice as it is at 0 K, whether or not that survives to this temperature.", "The force constants were fitted to the forces in 138 randomly displaced supercells, with Born charges found by perturbation theory with r²SCAN.", "The strongest bonds set the cubic forces' share, which says little of a loosely held atom.", "The carriers' medians are weighted by the heat that each mode carries, and that of the free path needn't be the product of the other two. These medians follow whichever modes still carry the heat, so more scattering can raise them.", "Branches are counted from the lowest at each wavevector.", "The phonons' mesh has 2,470 wavevectors, and a listed mode's share of the heat is that of all its equivalent wavevectors together. The modes nearest Γ also stand for the longer waves that the mesh misses, so their shares, and those of the lowest frequencies, depend on the mesh. The four-phonon rates are sampled at random, so the lifetime and share of a mode that is scattered mostly that way can be far off.", "Tunnelling between branches is in the conductivity, and is left out of the shares of the heat and of the medians.", "Wavevectors q are in the reciprocal axes of the conventional cell.", "The remaining notes are on the crystal's structure and ground state.", "The gap in r²SCAN+rVV10 is typically 20 to 30% too narrow, by our tests."], "values": {"conductivity_W_per_m_K": 3.7, "conductivity_by_axis_W_per_m_K": {"a": 4.8, "b": 3.8, "c": 2.4}, "isotopically_pure_conductivity_W_per_m_K": 3.7, "conductivity_in_100_nm_grains_W_per_m_K": 2.6, "conductivity_by_axis_within_one_100_nm_grain_W_per_m_K": {"a": 3.5, "b": 2.9, "c": 1.5}, "frequency_below_which_heat_is_carried_in_100_nm_grains_cm-1": {"50%": 85, "90%": 181}, "percent_of_heat_by_the_lowest_three_branches_in_100_nm_grains": 56, "lattice_thermal_diffusivity_mm2_per_s": 2.5, "isochoric_heat_capacity_MJ_per_m3_K": 1.49, "heat_carriers": {"median_free_path_nm": 12, "median_speed_km_per_s": 2.5, "median_lifetime_ps": 5.5, "percent_of_heat_capacity_that_carries_half_the_heat": 2.7}, "frequency_below_which_heat_is_carried_cm-1": {"50%": 66, "90%": 157}, "percent_of_heat_by_frequency_cm-1": {"0 to 25": 25, "25 to 50": 18, "50 to 75": 14, "75 to 100": 15, "100 to 125": 10, "125 to 150": 7, "150 to 175": 4, "175 to 200": 1, "200 to 225": 0, "225 to 250": 2, "over 250": 4}, "percent_of_heat_by_branch": {"1": 19, "2": 27, "3": 21, "4": 8, "5": 8, "6": 5, "7 to 15": 11}, "modes_that_carry_the_most_heat": [{"branch": 2, "at": "q = (1/19, 0, 1/5)", "equivalent_wavevectors": 4, "frequency_cm-1": 19, "speed_km_per_s": 2.7, "lifetime_ps": 180, "percent_of_heat": 3.1}, {"branch": 2, "at": "q = (0, 1/13, 0)", "equivalent_wavevectors": 2, "frequency_cm-1": 13, "speed_km_per_s": 2.6, "lifetime_ps": 350, "percent_of_heat": 3.0}, {"branch": 1, "at": "q = (1/19, 0, 0)", "equivalent_wavevectors": 2, "frequency_cm-1": 12, "speed_km_per_s": 2.7, "lifetime_ps": 350, "percent_of_heat": 2.8}, {"branch": 3, "at": "q = (0, 0, 1/5)", "equivalent_wavevectors": 2, "frequency_cm-1": 22, "speed_km_per_s": 4.2, "lifetime_ps": 90, "percent_of_heat": 2.3}, {"branch": 1, "at": "q = (1/19, 1/13, 1/5)", "equivalent_wavevectors": 8, "frequency_cm-1": 21, "speed_km_per_s": 2.5, "lifetime_ps": 86, "percent_of_heat": 2.2}, {"branch": 3, "at": "q = (1/19, 0, 0)", "equivalent_wavevectors": 2, "frequency_cm-1": 24, "speed_km_per_s": 5.5, "lifetime_ps": 57, "percent_of_heat": 1.9}, {"branch": 1, "at": "q = (1/19, 0, 1/5)", "equivalent_wavevectors": 4, "frequency_cm-1": 15, "speed_km_per_s": 2.3, "lifetime_ps": 130, "percent_of_heat": 1.5}, {"branch": 3, "at": "q = (1/19, 1/13, 0)", "equivalent_wavevectors": 4, "frequency_cm-1": 34, "speed_km_per_s": 4.7, "lifetime_ps": 27, "percent_of_heat": 1.2}], "heat_capacity_weighted_anharmonic_linewidth_percent_of_frequency": 4.0, "that_linewidth_without_four_phonon_scattering_percent": 1.5, "cubic_forces_at_classical_thermal_displacements_percent_of_harmonic": 24, "four_phonon_percent_of_heat_carrying_phonons_scattering": 24, "tunnelling_percent_of_conductivity": 4}, "structure": {"cell": {"a": 4.02, "b": 5.37, "c": 12.638}, "sites": [["Y", "4i", 0, 0, 0.1608], ["Se", "2b", 0, 0.5, 0.5], ["S", "4j", 0.5, 0, 0.306]], "relaxed_in": "r²SCAN+rVV10", "starting_structure": "a calculated one, made by putting other elements into a structure from the Materials Project or the Crystallography Open Database and relaxing it with the learned potential PET-OMat"}, "ground_state": {"method": "r²SCAN+rVV10", "program": "dft", "energy_above_hull_meV_per_atom": 14, "magnetic_order": "none"}, "notes_on_the_results": {"notes": ["The conductivity would be 42% higher without four-phonon scattering, and 1% lower in the relaxation-time approximation.", "Our own correction for the longest sound waves, which phono3py's mesh samples poorly, gives 9% of the conductivity.", "The grains' walls are taken to scatter every phonon. The conductivity in grains includes 0.14 W/(m K) of tunnelling, which was calculated again with the walls' scattering added to the modes' widths. The values by axis within one grain include tunnelling.", "Tunnelling isn't calculated again for the mean values without four-phonon scattering and with one isotope of each element, but is held at 0.14 W/(m K).", "By the fitted force constants, the lowest optical mode at Γ is 63 cm⁻¹, moving the atoms mostly along b, with 75% of its kinetic energy on Se and 20% on Y; and the lowest mode of the waves that double the cell, at the zone-boundary point q = (0, 0, 1), is 31 cm⁻¹, moving the atoms mostly along b, with 76% of its kinetic energy on Y and 24% on S. Under 40 cm⁻¹ the fit can be off by tens of cm⁻¹, and can hide a weak instability. A mode can be low because its atoms are heavy, so these shares needn't show which atom is held most loosely.", "A separate calculation of its harmonic spectrum, by frozen waves, found no imaginary mode at its own wavevectors."]}, "run_times": {"this_property": ["Drawing of randomly displaced supercells: 1 s on 4 vCPUs (AMD EPYC).", "r²SCAN+rVV10 single point, 98 runs: from 4 s (30 atoms, 2×2×2 k-mesh) to 23 s (30 atoms, 3×3×3 k-mesh) on 16 vCPUs, summing to 17 min.", "r²SCAN+rVV10 single point, 44 runs: from 13 s (20 atoms, 12 k-points) to 22 s (20 atoms, 16 k-points) on 4 vCPUs (AMD EPYC), summing to 12 min.", "r²SCAN DFPT permittivity and Born charges with their ground state (5 atoms, 135 k-points, further k-points of its own for the field's response): 33 s on 4 vCPUs (AMD EPYC).", "phono3py and FourPhonon, phonon Boltzmann transport with three-phonon scattering and randomly sampled four-phonon processes, after a fit of force constants to given forces (5 atoms, 2,470 three-phonon q-points): 5.7 min on 16 vCPUs (AMD EPYC).", "Together these used 6.9 vCPU-hours."]}}